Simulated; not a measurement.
{"formula": "W2Se3S", "space_group": "P-6m2", "property": "electronic permittivity and Born charges", "method": {"name": "HSE06 perturbation theory, with the ions held, on the structure from r²SCAN+rVV10", "program": "dft", "known_error": "In our tests of HSE06 on 19 crystals without moments, the electronic permittivity was typically 2% from the measured one, and at worst 35% too low."}, "notes": ["Those differ slightly, which adds to the error of any difference between the runs, and can by itself fail a check.", "The indices and the reflectance, at normal incidence, hold well below the gap and above the vibrations, and the polarisability is by Clausius and Mossotti's relation. A single permittivity is a mean over directions, and the single index and the reflectance follow from the mean electronic permittivity. The principal indices are listed lowest first, and the birefringence is their spread.", "Tensors have x along a and y in the plane of a and b, and a Born tensor is that of the atom at its site's listed position, with a row for each direction of the field. An element's sites are numbered in the structure's order.", "The structure's stability wasn't tested in HSE06.", "The values leave out spin–orbit coupling."], "caution": "Some of these results are doubtful; see the notes after them.", "structure": {"cell": {"a": 3.265, "c": 25.983}, "sites": [["W", "1a", 0, 0, 0], ["W", "1b", 0, 0, 0.5], ["W", "2h", "1/3", "2/3", 0.2543], ["Se", "2g", 0, 0, 0.1897], ["Se", "2g", 0, 0, 0.3188], ["Se", "2h", "1/3", "2/3", 0.0646], ["S", "2h", "1/3", "2/3", 0.441]], "relaxed_in": "r²SCAN+rVV10", "starting_structure": "a calculated one from the Alexandria database"}, "values": {"electronic_permittivity": 11.1, "refractive_index": 3.34, "principal_refractive_indices": [2.422, 3.71, 3.71], "birefringence": 1.288, "reflectance_below_the_gap": 0.29, "electronic_polarisability_Å3_per_formula_unit": 22.1, "electronic_permittivity_tensor": [[13.8, 0, 0], [0, 13.8, 0], [0, 0, 5.87]], "born_charges_e": [{"site": "W1", "mean": -1.01, "tensor": [[-1.24, 0, 0], [0, -1.24, 0], [0, 0, -0.55]]}, {"site": "W2", "mean": -0.45, "tensor": [[-0.46, 0, 0], [0, -0.46, 0], [0, 0, -0.43]]}, {"site": "W3", "mean": -1.01, "tensor": [[-1.24, 0, 0], [0, -1.24, 0], [0, 0, -0.55]]}, {"site": "Se1", "mean": 0.51, "tensor": [[0.62, 0, 0], [0, 0.62, 0], [0, 0, 0.28]]}, {"site": "Se2", "mean": 0.5, "tensor": [[0.62, 0, 0], [0, 0.62, 0], [0, 0, 0.25]]}, {"site": "Se3", "mean": 0.51, "tensor": [[0.62, 0, 0], [0, 0.62, 0], [0, 0, 0.28]]}, {"site": "S", "mean": 0.23}]}, "ground_state": {"method": "r²SCAN+rVV10", "program": "dft", "energy_above_hull_meV_per_atom": 10, "magnetic_order": "none"}, "notes_on_the_results": {"notes": ["The field's k-mesh was a little too coarse. So HSE06's response is corrected by two thirds of the change that r²SCAN shows from that mesh to a converged one, since HSE06's electronic permittivity changed by about that share in our tests. Uncorrected, the mean electronic permittivity is 11.02.", "Where the gap without exact exchange is narrow or closed, as it is here, HSE06's electronic permittivity can be far off.", "The remaining notes are on the crystal's structure and ground state.", "At its size, the gap in r²SCAN+rVV10 is typically 20 to 40% too narrow, by our tests, and can be under half the real one."]}, "run_times": {"this_property": ["HSE06 single point (12 atoms, 49 k-points): 19 s on 16 vCPUs (AMD EPYC).", "HSE06 DFPT permittivity and Born charges with their ground state (12 atoms, 49 k-points): 4.1 min on 32 vCPUs (AMD EPYC).", "r²SCAN DFPT permittivity and Born charges with their ground state (12 atoms, 49 k-points): 2.2 min on 4 vCPUs (AMD EPYC).", "r²SCAN DFPT permittivity and Born charges with their ground state (12 atoms, 288 k-points, further k-points of its own for the field's response): 61 s on 16 vCPUs (AMD EPYC).", "Together these used 2.7 vCPU-hours."]}}